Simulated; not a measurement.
{"formula": "C6H5AgN2O2S", "space_group": "P2_1/c", "property": "effective masses", "method": {"name": "r²SCAN+rVV10 without spin–orbit coupling or phonons, as the bare bands' conductivity masses, averaged over each edge's carriers at 300 K", "program": "The DFT code and BoltzTraP2 26.3.1"}, "notes": ["The layers lie in the bc plane.", "A carrier's mass is the harmonic mean over directions.", "The distance to the next band is the least at one k-point, among the states within 0.1 eV of the edge.", "Values are capped at 50 mₑ. A heavier mass is only rough, and the interpolation's noise can make it far too light.", "Coordinates of k are in the reciprocal axes of the conventional cell.", "The remaining notes are on the crystal's structure and ground state.", "r²SCAN+rVV10 puts Cu's and Ag's filled d levels too high, so such a compound's gap is typically 0.6 to 1.1 eV too narrow, and can close."], "caution": "Some of these results are doubtful; see the notes after them.", "structure": {"cell": {"a": 9.902, "b": 10.661, "c": 6.661, "beta": 100.28}, "sites": [["Ag", "4e", 0.0751, 0.0283, 0.3332], ["C", "4e", 0.1629, 0.7484, 0.9163], ["C", "4e", 0.2274, 0.2447, 0.8553], ["C", "4e", 0.2382, 0.6433, 0.3917], ["C", "4e", 0.2788, 0.1108, 0.844], ["C", "4e", 0.3474, 0.6298, 0.8674], ["C", "4e", 0.4207, 0.7386, 0.8482], ["O", "4e", 0.1075, 0.2393, 0.3936], ["O", "4e", 0.3075, 0.1704, 0.3243], ["N", "4e", 0.2179, 0.6358, 0.9017], ["N", "4e", 0.3666, 0.6472, 0.3593], ["H", "4e", 0.0585, 0.7468, 0.4442], ["H", "4e", 0.2992, 0.0916, 0.6909], ["H", "4e", 0.3734, 0.0969, 0.9541], ["H", "4e", 0.3893, 0.5369, 0.8529], ["H", "4e", 0.4751, 0.2359, 0.6807], ["S", "4e", 0.1529, 0.001, 0.9033]], "relaxed_in": "r²SCAN+rVV10", "starting_structure": "a measured one from the Crystallography Open Database"}, "values": {"electron_mass_mₑ": 13, "electron_masses_by_direction_mₑ": {"along c": 4.9, "along b": 37, "normal to the bc plane": "over 50"}, "electron_mass_within_layers_mₑ": 8.7, "electron_density_of_states_mass_mₑ": 12, "effective_density_of_conduction_states_at_300_K_per_cm3": 1.1e+21, "conduction_bottom_at": "zone-boundary point k = (0.5, 0, 0)", "distance_to_the_next_conduction_band_eV": 0.0, "hole_mass_mₑ": 4.7, "hole_masses_by_direction_mₑ": {"at 8° from c": 2.5, "along b": 7.7, "at 8° from the normal to the bc plane": 8.6}, "hole_mass_within_layers_mₑ": 3.9, "hole_density_of_states_mass_mₑ": 7.6, "effective_density_of_valence_states_at_300_K_per_cm3": 5.3e+20, "valence_top_at": "near k = (0.29, 0, 0.37)", "distance_to_the_next_valence_band_eV": 0.0}, "ground_state": {"method": "r²SCAN+rVV10", "program": "dft", "energy_above_hull_meV_per_atom": 277, "magnetic_order": "none"}, "notes_on_the_results": {"notes": ["Electrons, whose edge lies at the zone-boundary point k = (0.5, 0, 0): 4.93 mₑ along c, 37.4 along b and 120 normal to the bc plane, with a harmonic mean of 12.6. Within the layers the mass runs from 4.93 mₑ along c to 37.4 along b, with a harmonic mean of 8.71. Their density-of-states mass, with all bands and valleys, is 12.3 mₑ. At the edge's own wavevector, the next band lies 0.02 eV higher. Among the states within 0.1 eV of the edge, that vertical distance falls to zero.", "HSE06 puts the valence top at zone-boundary point k = (0.5, 0.5, −0.5), so the holes' masses may differ from these.", "The remaining notes are on the crystal's structure and ground state.", "Its volume ends 6% smaller than in the measured structure from which it began. The calculation leaves out thermal and zero-point expansion."], "on_the_method": {"known_error": "We have no test on bands as narrow as its electrons' and holes', whose masses depend strongly on the functional, and whose real carriers often hop as small polarons."}}, "run_times": {"this_property": ["r²SCAN+rVV10 single point with band energies, 6 runs (68 atoms, 20 k-points): from 13 s (bands at 1 k-point) to 1.9 min (bands at 320 k-points) on 16 vCPUs (AMD EPYC), summing to 6.1 min.", "BoltzTraP2, band interpolation and Boltzmann transport (68 atoms, 10 bands, 465 irreducible k-points): 6 s on 4 vCPUs (AMD EPYC).", "Together these used 99 vCPU-minutes."]}}